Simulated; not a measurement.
{"formula": "Cu3In", "space_group": "Pmmn", "property": "optical response and colour of a metal", "method": {"name": "r²SCAN", "program": "dft", "known_error": "In our tests on 21 metals, its reflectance near 633 nm missed the measured one by 4 percentage points in the median, but by 19 to 28 in copper, TiN and AuAl₂, and in an earlier test by 38 in VN."}, "notes": ["The spectrum is that of independent particles, without local fields or spin–orbit coupling. The free electrons' damping isn't calculated, but taken as 0.1 eV. The transitions between bands are smeared by 0.1 eV, and their lifetimes, which would smooth peaks and dips, are left out.", "A reflectance is a flat surface's at normal incidence, and the colour is that of its mirror reflection in daylight. They and ε are means over polarisations. The film is free-standing and has that mean ε, and the sunlight is AM1.5G. The sphere is far smaller than the wavelength, and a value for a range is a mean over photon energy. The dip is the lowest clear local minimum from 390 to 750 nm, and its place is only rough.", "r²SCAN puts the filled d bands of Cu too high, so any transitions from them begin too low, in a true metal by some tenths of an eV.", "The lowest plasmon is taken as the first energy at which ε₁ rises through zero with an ε₂ under 2, or under 5 if that zero is sharp. The strongest peak of energy loss can lie far higher. Over 8 eV ε₁ often grazes zero, so the plasmon can be many eV wide, and another zero could have counted. Its energy hasn't been tested against measurement."], "values": {"unscreened_plasma_energy_of_free_electrons_eV": 8.25, "least_unscreened_plasma_energy_over_polarisations_eV": 7.78, "polarisation_of_plasmon_and_onset": "along a", "lowest_plasmon_eV": 12.1, "interband_onset_eV": null, "reflectance_percent": {"450 nm": 42, "550 nm": 53, "633 nm": 87, "650 nm": 89}, "permittivity_at_633_nm": {"ε1": -12, "ε2": 3.4}, "dip_in_reflectance": {"wavelength_nm": 480, "reflectance_percent": 38}, "interband_ε2": {"0.5 eV": 55, "0.75 eV": 28, "1 eV": 12, "1.25 eV": 6.2, "1.5 eV": 4.0, "2 eV": 2.4, "3 eV": 15, "5 eV": 5.7}, "plasmonic_quality_−ε1/ε2_at_633_nm": 3.7, "colour_CIELAB": {"L*": 82, "a*": 21, "b*": 19, "C*": 28}, "sunlight_absorbed_by_an_opaque_piece_percent": 21, "daylight_through_a_10_nm_film_percent": 58, "width_of_hyperbolic_range_eV": 0.0, "absorption_of_a_small_sphere_in_water_um2_per_um3": {"400 to 700 nm": 25, "700 to 1350 nm": 1.1}, "mean_interband_ε2_from_800_to_2500_nm": 17}, "structure": {"origin_choice": 2, "cell": {"a": 4.295, "b": 5.354, "c": 4.818}, "sites": [["Cu", "2a", 0.25, 0.25, 0.2066], ["Cu", "4e", 0.25, 0.5047, 0.6502], ["In", "2b", 0.25, 0.75, 0.147]], "relaxed_in": "r²SCAN", "starting_structure": "a calculated one from the Alexandria database"}, "ground_state": {"method": "r²SCAN", "program": "dft", "energy_above_hull_meV_per_atom": 24, "magnetic_order": "none"}, "notes_on_the_results": {"notes": ["The free electrons' plasma energy is 8.25 eV (8.7 along a, 7.8 along b and 8.2 along c). The plasmon is given for light polarised along a, where the crystal conducts best. That polarisation's ε₁ first rises through zero at 2.36 eV, but with an ε₂ of 5.8 that is too damped to count as a plasmon. The lowest zero that is sharp, or has little loss, is the plasmon at 12.10 eV. By axis, the lowest plasmons are: none under 8 eV (a zero at 2.36 eV is too damped) along a, 2.57 eV along b and none under 8 eV (a zero at 2.31 eV is too damped) along c.", "Up to 8 eV, the mean ε₂ of the transitions between bands has a local peak of 15 at 3.0 eV. For light polarised along a, the ε₂ of the transitions between bands is already over 1 at 0.3 eV, the lowest energy that is looked at, so no onset is given. A clear window, in which it stays under 1 just above the plasmon, is looked for only where the plasmon lies under 5 eV.", "At 633 nm, depending on the polarisation, it reflects 89% along a, 87% along b and 86% along c, a contrast of 2 points by the unrounded values.", "Between 0.5 and 5 eV, a small sphere of it in water absorbs with its most prominent peak at 2.20 eV, where its cross-section for each volume is 55 μm² per μm³ and ε is −3.7 + 3.3i for the polarisation that absorbs most. By 5 eV that cross-section has risen further, to 93. The sphere's plasmon needs ε₁ near −3.5 and a small ε₂.", "From 2.72 eV to 3.03 eV, ε₁ is negative for one polarisation and positive for another, and that is the widest of several such stretches. But to count as hyperbolic it has to be larger in size than ε₂ in both, and no such range is 0.05 eV wide. Within that stretch it comes nearest at 2.92 eV, where ε is −0.86 + 14i along a, 2.7 + 14i along b and −3.0 + 16i along c."]}, "run_times": {"this_property": ["r²SCAN single point with independent-particle optics (8 atoms, 560 k-points, 280-point k-mesh for the optics, 107 bands, k·p interpolation between the k-points): 1.7 min on 4 vCPUs (AMD EPYC)."]}}